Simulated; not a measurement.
{"formula": "La5Sb4Te", "space_group": "Immm", "property": "orbital make-up of the electronic states", "method": {"name": "r²SCAN+rVV10, with Löwdin's projections of the states", "program": "our DFT code", "known_error": "In our tests on 61 crystals, our DFT code and VASP agreed within 0.05 eV on a centre and 1 point on a share nine times in ten, but another choice of orbitals often changes a share by 10 to 60% of itself, and typically moves a centre by 0.1 eV, or by 0.3 for an early metal's d and 0.7 for a metal's p."}, "notes": ["Our DFT code projects the states on free atoms' orbitals, made orthogonal by Löwdin's method, and our own script averages over energy, so counts and shares are approximate.", "A shell's centre is the mean energy of the middle 80% of its filled states, over all its element's atoms, and its marks are the means around their 10% and 90% points. Its count includes its share of the bonds, so a formally empty shell has one too.", "Energies are from the Fermi level, and states are counted down to −12 eV, or −17 for La 5d, Sb 5s, Sb 5p, Te 5s and Te 5p. A shell may have gaps between its marks, so its centre is a mean and needn't be a level. Weight in a distant band can pull a mark far out, and the centre too.", "Densities of states are of both spins, and are converged to about 5%, except beside narrow peaks and in dips. Those at the Fermi level are averaged over about 0.1 eV, so beside a steep edge they take in its tail.", "The rest of the states lies in shells that aren't named, such as most elements' outer s, or in no orbital, as between the atoms. Most metals' empty p shells aren't projected on, so their neighbours' counts and shares take in part of that weight.", "The d shell of La is wide enough to take in part of the neighbours' states, so its weight in the filled states and at the Fermi level can be too high.", "The f shell of La is empty in the free atom, so its count is mixed in from other states, and its weight in the filled states and at the Fermi level depends much on the projection.", "These states are calculated without spin–orbit coupling, which would split Sb 5p and Te 5p."], "structure": {"cell": {"a": 4.61, "b": 6.515, "c": 23.049}, "sites": [["La", "2a", 0, 0, 0], ["La", "4i", 0, 0, 0.1998], ["La", "4i", 0, 0, 0.3965], ["Sb", "4j", 0.5, 0, 0.099], ["Sb", "4j", 0.5, 0, 0.2999], ["Te", "2d", 0.5, 0, 0.5]], "relaxed_in": "r²SCAN+rVV10", "starting_structure": "a calculated one from the Alexandria database"}, "values": {"filled_shells": {"La 5d": {"electrons_per_atom": 2.0, "centre_eV": null, "lower_mark_eV": null, "upper_mark_eV": -1.1}, "La 4f": {"electrons_per_atom": 0.2, "centre_eV": -1.85, "lower_mark_eV": -4.5, "upper_mark_eV": -0.7}, "Sb 5s": {"electrons_per_atom": 1.5, "centre_eV": -9.01, "lower_mark_eV": -9.3, "upper_mark_eV": -8.7}, "Sb 5p": {"electrons_per_atom": 3.7, "centre_eV": -2.19, "lower_mark_eV": -3.2, "upper_mark_eV": -1.4}, "Te 5s": {"electrons_per_atom": 1.6, "centre_eV": -11.94, "lower_mark_eV": -12.1, "upper_mark_eV": -11.8}, "Te 5p": {"electrons_per_atom": 4.5, "centre_eV": -3.7, "lower_mark_eV": -4.3, "upper_mark_eV": -2.6}}, "states_at_the_fermi_level_per_eV_per_atom": 0.27, "mean_states_per_eV_per_atom_in_ranges_from_the_fermi_level": {"−1.5 to 0 eV": 0.23, "−0.3 to 0 eV": 0.21, "0 to 0.3 eV": 0.32, "0 to 1.5 eV": 0.89}, "shares_at_the_fermi_level_percent": {"La 5d": 74, "Sb 5p": 10, "La 4f": 10, "Te 5p": 1, "the rest": 4}, "states_at_the_fermi_level_per_eV_per_atom_of_its_element": {"La 5d": 0.4, "La 4f": 0.054, "Sb 5s": 0.001, "Sb 5p": 0.07, "Te 5s": 0.001, "Te 5p": 0.037}}, "ground_state": {"method": "r²SCAN+rVV10", "program": "our DFT code", "energy_above_hull_meV_per_atom": 3, "magnetic_order": "none"}, "notes_on_the_results": {"notes": ["Part of La 5d lies far down, among the s bands, which pull its lower mark down to −7.4 eV, and can pull its centre too, which comes out at −2.67 eV, so neither is given as a value.", "Within 1.5 eV of the Fermi level the density of states, per eV and atom and averaged over about 0.1 eV, is highest (3.53) at the upper end of that range. Within 1.5 eV of the Fermi level it is lowest (0.029) at −0.75 eV."]}, "run_times": {"this_property": ["Our DFT code, r²SCAN+rVV10 single point with density of states (10 atoms, 8×8×8 k-mesh, 15×15×15 k-mesh for the density of states): 95 s on 16 vCPUs (AMD EPYC)."]}}